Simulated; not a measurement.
{"formula": "HfTiO4", "space_group": "I4_1/a", "property": "point defect", "of": {"defect": "Hf on Ti's site"}, "method": {"name": "DD-RSH-CAM supercell at one k-point, with the atoms held where r²SCAN left them after a search in PBEsol, and corrected for its size", "program": "VASP 6.6.1, with our DFT code for the band gap and the permittivities, and pydefect 0.10.1 for the correction"}, "notes": ["Charges from +2 to −2 were calculated, in a supercell of 96 atoms whose images lie 9.9 Å apart. There, at one mean-value k-point, away from Γ, VASP relaxed 16 defect structures with PBEsol, and then, with r²SCAN, the best at each charge that the defect held. A relaxation stops, often at its first step in the second functional, once it is predicted to gain under 4 meV more in the first or 8 meV in the second, and that gain is counted. One that runs out of steps may have up to 50 meV left. The size correction (after Kumagai and Oba) uses a static permittivity of 16 to 34 by axis.", "Where Hf has a partly filled d or f shell, its levels are less sure, since its structures and spins come from semilocal functionals, and a hybrid too can misplace such a shell.", "An electron that might trap itself beside it wasn't sought. This Hf has no valence electron left to give once the defect's charge is 0, so at +2 the further holes are on the host's atoms. Only the nearest neighbours are listed, so longer bonds may be left out.", "The remaining notes are on the crystal's structure and ground state.", "In a wide-gap oxide of Ti, V, Nb, Ta, Mo or W, the gap in r²SCAN is typically 0 to 15% below the measured edge of absorption, by our tests."], "caution": "Some of these results are doubtful; see the notes after them.", "values": {"host_band_gap_eV": 5.96, "stable_charges": [2, 0], "transition_levels": [{"charges": "+2/0", "above_valence_band_eV": 1.24, "below_conduction_band_eV": 4.72}]}, "structure": {"origin_choice": 2, "cell": {"a": 4.944, "c": 10.421}, "sites": [["Hf", "4a", 0, 0.25, 0.125], ["Ti", "4b", 0, 0.25, 0.625], ["O", "16f", 0.1862, 0.0172, 0.2885]], "relaxed_in": "r²SCAN", "starting_structure": "a calculated one from the Alexandria database"}, "ground_state": {"method": "r²SCAN", "program": "our DFT code", "energy_above_hull_meV_per_atom": 19, "magnetic_order": "none"}, "notes_on_the_results": {"notes": ["VASP then ran DD-RSH-CAM on three of the defect's structures and on the perfect cell, with the atoms held. Those are the states that were stable in r²SCAN or might become so, with any other spin that lay lowest in PBEsol but that neither of the two could hold, and the hybrid hasn't tested any other charge. The valence-band top is the perfect cell's highest level, moved by r²SCAN's step from its k-point to the true top, and the gap of 6.0 eV is DD-RSH-CAM's by our DFT code. These values leave out spin–orbit coupling, which hardly changes the ground state's gap. DD-RSH-CAM's share of exact exchange falls from 100% at short range to 19% at long range, which is the inverse of the crystal's electronic permittivity, and is half way between at 0.3 Å. Where a band edge is made of d levels whose shell isn't full, DD-RSH-CAM's gap can be far too wide: by 1 to 3 eV in the monoxides from MnO to NiO (Liu et al., 2020, J. Phys.: Condens. Matter 32, 015502). In our tests it is 0.7 eV too wide in TiO₂, whose shell is empty, and in LiCoO₂, whose cobalt has no moment, it is 6.5 eV where HSE06 gives 4.2.", "As the Fermi level rises through the gap, the defect's charge goes from +2 to 0. (+2/0) lies 1.24 eV above the valence-band top and 4.72 eV below the conduction-band bottom. It takes more than one electron at once (negative U), and there the charge +1 lies 0.29 eV higher. No negative state was found to be stable in the gap.", "Counting from the valence-band top, the study from r²SCAN's energies, in HSE06's gap of 5.0 eV, has (+2/0) at 0.53 eV. That puts (+2/0) 4.44 eV below HSE06's conduction-band bottom.", "At a charge of 0, it has 4 O at 2.01 Å, where Ti had 4 O at 1.85 Å. At a charge of +2, it has 7 O at 1.98 to 2.35 Å, where Ti had 4 O at 1.85 Å, and lies 0.3 Å off the site, and one O atom has moved 1.1 Å off its site, and two O have formed a bond of 1.49 Å.", "At a charge of +2, DD-RSH-CAM leaves a force of 1.4 eV/Å, net of any in the perfect cell, on an atom, so that state might gain up to some tenths of an eV by relaxing.", "In the study in r²SCAN, the last hole at a charge of +2 is bound hardly more deeply, if at all, than one that traps itself in the perfect crystal, which gains 0.51 eV with its self-interaction avoided. So it may belong or pass to the host, and that charge may not be stable."], "on_the_method": {"known_error": "This sort of defect wasn't checked systematically, but donors' levels deeper than 0.1 eV were 0.4 eV from measured ones on average, and anion vacancies' 0.2 eV."}}, "run_times": {"this_property": ["Our DFT code, r²SCAN DFPT permittivity and Born charges with their ground state (12 atoms, 75 k-points, further k-points of its own for the field's response): 7 s on 16 vCPUs (AMD EPYC).", "Our DFT code, RPA@r²SCAN dielectric matrix at one q-point with its ground state (12 atoms, 9 k-points, 1,143 empty bands, 150 eV screening cutoff): 20 s on 16 vCPUs (AMD EPYC).", "Our DFT code, DD-RSH-CAM single point (12 atoms, 4×4×4 k-mesh): 26 s on 16 vCPUs (AMD EPYC).", "Our DFT code, DD-RSH-CAM's screened stand-in single point with band energies (12 atoms, 4×4×4 k-mesh, bands at 3 k-points): 47 s on 16 vCPUs (AMD EPYC).", "Our DFT code, r²SCAN single point (12 atoms, 75 k-points): 7 s on 4 vCPUs (Intel Xeon).", "Our DFT code, HSE06 single point with band energies (12 atoms, 4×4×4 k-mesh, bands at 3 k-points): 39 s on 16 vCPUs (AMD EPYC).", "Our DFT code, r²SCAN single point with band energies (12 atoms, 147 k-points, bands at 4 k-points): 9 s on 4 vCPUs (AMD EPYC).", "Our DFT code, r²SCAN DFPT Γ-point phonons, permittivity and Born charges with their ground state (12 atoms, 75 k-points, further k-points of its own for the field's response): 19 s on 16 vCPUs (AMD EPYC).", "pydefect, finite-size charge corrections, 19 runs: 2 to 11 s each on 4 vCPUs, summing to 79 s.", "Its runs, timed or not, include those on the perfect crystal, and the semilocal search for the defect's structures."]}}